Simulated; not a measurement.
{"formula": "Zn2MoO4(SeO3)", "space_group": "P2_1", "property": "surface energy and band edges", "of": {"face": "(0 1 1)", "terminations": ["Se, with O at 0.35 Å beneath it as cut", "O, with O at 0.34 Å and O at 0.63 Å beneath it as cut"]}, "method": {"name": "r²SCAN on a slab", "program": "dft"}, "notes": ["The cut isn't flat, but goes round some atoms.", "The slab's two sides differ, so its energy and stress are their means, and any pair of numbers is in the order of the terminations.", "The slab is bare and stoichiometric. A learned potential (PET-OMat) chose its cut.", "The remaining notes are on the crystal's structure and ground state.", "In a wide-gap oxide of Ti, V, Nb, Ta, Mo or W, the gap in r²SCAN is typically 0 to 15% below the measured edge of absorption, by our tests."], "caution": "Some of these results are doubtful; see the notes after them.", "values": {"mean_surface_energy_J_per_m2": null, "ionisation_energy_eV": null, "electron_affinity_eV": null}, "structure": {"cell": {"a": 5.146, "b": 8.321, "c": 7.228, "beta": 98.66}, "sites": [["Zn", "2a", 0.0345, 0, 0.2726], ["Zn", "2a", 0.4394, 0.1767, 0.9853], ["Mo", "2a", 0.4272, 0.665, 0.4836], ["Se", "2a", 0.0391, 0.8783, 0.8854], ["O", "2a", 0.1664, 0.3426, 0.9512], ["O", "2a", 0.2043, 0.6993, 0.8799], ["O", "2a", 0.2206, 0.514, 0.5517], ["O", "2a", 0.2522, 0.846, 0.4498], ["O", "2a", 0.2594, 0.9773, 0.0489], ["O", "2a", 0.2946, 0.1869, 0.338], ["O", "2a", 0.478, 0.109, 0.7327]], "relaxed_in": "r²SCAN", "starting_structure": "a measured one from the Crystallography Open Database", "slab": {"atoms": 66, "thickness_A": 16.3, "surface_cell": {"a": 5.15, "b": 11.02, "gamma": 95.7}}}, "ground_state": {"method": "r²SCAN", "program": "dft", "energy_above_hull_meV_per_atom": 0, "magnetic_order": "none"}, "notes_on_the_results": {"notes": ["As cut, the slab has an electric field inside, from a polar cut or from charge that passes between its sides, and it wasn't relaxed. Another termination of this face needn't have one. Such a field tilts a slab's levels, and makes its energy depend on its thickness. So its figures are unreliable, and none is given as a value.", "The cut breaks 7.1 Zn–O (1.96 to 2.25 Å) bonds per nm², besides 3.5 Zn–O (2.76 Å) contacts, for the two new faces together."], "on_the_method": {"known_error": "None applies, since it gives no value."}}, "run_times": {"this_property": ["The learned potential PET-OMat, first guess at the structure, which DFT may not use (22 atoms): 22 s on 4 vCPUs (Intel Xeon).", "The learned potential PET-OMat, screening and relaxations of candidate slabs, 4 runs (at most 128 atoms): from 2.6 min (1 face) to 12 min (13 faces) on 16 vCPUs (AMD EPYC), summing to 21 min.", "r²SCAN relaxation in a fixed cell, 6 runs (cell with vacuum): from 28 s (44 atoms, 8 k-points, 8 steps) to 83 s (88 atoms, 6 k-points, 9 steps) on 16 vCPUs (AMD EPYC), summing to 5.2 min.", "r²SCAN single point, 12 runs: from 13 s (44 atoms, 6 k-points, cell with vacuum) to 3.2 min (66 atoms, 55 k-points, cell with vacuum) on 16 vCPUs (AMD EPYC), summing to 9.7 min.", "r²SCAN single point, 4 runs (22 atoms): from 18 s (45 k-points) to 26 s (40 k-points) on 4 vCPUs (AMD EPYC), summing to 93 s.", "r²SCAN single point with band energies, 3 runs (cell with vacuum): from 90 s (66 atoms, 12 k-points, bands at 29 k-points) to 2.1 min (110 atoms, 9 k-points, bands at 14 k-points) on 16 vCPUs (AMD EPYC), summing to 5.1 min.", "r²SCAN single point with band energies, 2 runs (22 atoms, bands at 1 k-point): 14 s (24 k-points) and 15 s (20 k-points) on 4 vCPUs (AMD EPYC).", "HSE06 single point with band energies (22 atoms, 20 k-points, bands at 2 k-points): 33 s on 16 vCPUs (AMD EPYC).", "HSE06 single point, 2 runs (cell with vacuum): 63 s (44 atoms, 6 k-points) and 1.7 min (66 atoms, 4 k-points) on 16 vCPUs (AMD EPYC).", "Together these used 12 vCPU-hours.", "These runs were for 4 cuts of its faces together."]}}